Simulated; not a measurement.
{"series": "Responses to fields and strains: Wurtzites with 8 La on cation sites, in a cell of 48 formula units, as a film at +2% strain", "what_changes": "the host", "about": "These values are gathered from the members' own records, and the series may have further members that aren't given here. A pair of members is compared in the methods that have both. The methods disagree on it if two put it in opposite orders, each by more than any stated margin, and it's otherwise too close to tell if one is within that margin. Signs are counted likewise. A percentage is null where the mean size is within the margin. Agreement between methods doesn't show that they're right.", "quantities": [{"quantity": "the wurtzite phase's static permittivity along c", "methods_and_checks": [{"for": ["AlN", "Al0.75Sc0.25N", "Al0.67Sc0.33N"], "about": "DFT, for one domain at 0 K, from structures that the learned potential PET-MAD proposed. Each functional has its own relaxations. Against measurements, the static permittivity of stress-free cells in r²SCAN+rVV10 had errors of −35 to +15% (9 values) in AlN and its alloys."}, {"for": ["GaN"], "about": "DFT, for one domain at 0 K, from structures that the learned potential PET-MAD proposed. Each functional has its own relaxations. Against measurements, the static permittivity of stress-free cells in r²SCAN+rVV10 had errors of +0 to +1% (2 values) in GaN."}], "members": [{"member": "AlN", "r²SCAN+rVV10": 13.41, "r²SCAN": 13.49, "PBEsol": 14.44, "LDA": 14.09}, {"member": "GaN", "r²SCAN+rVV10": 14.72, "r²SCAN": 14.87, "PBEsol": 15.83, "LDA": 15.25}, {"member": "Al0.75Sc0.25N", "r²SCAN+rVV10": 17.1, "r²SCAN": 17.28, "PBEsol": 18.4, "LDA": 18.15}, {"member": "Al0.67Sc0.33N", "r²SCAN+rVV10": 17.77, "r²SCAN": 17.91, "PBEsol": 19.12, "LDA": 18.73}], "agreement": {"margin": 0.05, "all methods": {"on_each_member's_sign": {"agree": 4, "disagree": 0}, "on_each_pair's_order": {"agree": 6, "disagree": 0}}, "r²SCAN against r²SCAN+rVV10": {"on_each_member's_sign": {"agree": 4, "disagree": 0}, "on_each_pair's_order": {"agree": 6, "disagree": 0}, "mean_difference": 0.137, "mean_absolute_difference_as_percent_of_the_mean_size": 0.9, "mean_absolute_difference_in_changes_between_members_as_percent_of_their_mean_size": 2.0}, "PBEsol against r²SCAN+rVV10": {"on_each_member's_sign": {"agree": 4, "disagree": 0}, "on_each_pair's_order": {"agree": 6, "disagree": 0}, "mean_difference": 1.2, "mean_absolute_difference_as_percent_of_the_mean_size": 7.6, "mean_absolute_difference_in_changes_between_members_as_percent_of_their_mean_size": 7.4}, "LDA against r²SCAN+rVV10": {"on_each_member's_sign": {"agree": 4, "disagree": 0}, "on_each_pair's_order": {"agree": 6, "disagree": 0}, "mean_difference": 0.805, "mean_absolute_difference_as_percent_of_the_mean_size": 5.1, "mean_absolute_difference_in_changes_between_members_as_percent_of_their_mean_size": 11.9}}}, {"quantity": "the wurtzite phase's e33, in C/m²", "methods_and_checks": [{"for": ["AlN", "Al0.75Sc0.25N", "Al0.67Sc0.33N"], "about": "DFT, for one domain at 0 K, from structures that the learned potential PET-MAD proposed. Each functional has its own relaxations. Against measurements, the constants e of stress-free cells in r²SCAN+rVV10 had errors of −13 to +24% (14 values) in AlN and its alloys."}, {"for": ["GaN"], "about": "DFT, for one domain at 0 K, from structures that the learned potential PET-MAD proposed. Each functional has its own relaxations. This quantity wasn't checked against measurements in GaN."}], "members": [{"member": "AlN", "r²SCAN+rVV10": 1.5, "r²SCAN": 1.44, "PBEsol": 1.68, "LDA": 1.73}, {"member": "GaN", "r²SCAN+rVV10": 1.16, "r²SCAN": 1.1, "PBEsol": 1.23, "LDA": 1.28}, {"member": "Al0.75Sc0.25N", "r²SCAN+rVV10": 2.52, "r²SCAN": 2.45, "PBEsol": 2.79, "LDA": 2.95}, {"member": "Al0.67Sc0.33N", "r²SCAN+rVV10": 2.46, "r²SCAN": 2.38, "PBEsol": 2.68, "LDA": 2.78}], "agreement": {"margin": 0.015, "all methods": {"on_each_member's_sign": {"agree": 4, "disagree": 0}, "on_each_pair's_order": {"agree": 6, "disagree": 0}}, "r²SCAN against r²SCAN+rVV10": {"on_each_member's_sign": {"agree": 4, "disagree": 0}, "on_each_pair's_order": {"agree": 6, "disagree": 0}, "mean_difference": -0.0675, "mean_absolute_difference_as_percent_of_the_mean_size": 3.5, "mean_absolute_difference_in_changes_between_members_as_percent_of_their_mean_size": 1.4}, "PBEsol against r²SCAN+rVV10": {"on_each_member's_sign": {"agree": 4, "disagree": 0}, "on_each_pair's_order": {"agree": 6, "disagree": 0}, "mean_difference": 0.185, "mean_absolute_difference_as_percent_of_the_mean_size": 9.7, "mean_absolute_difference_in_changes_between_members_as_percent_of_their_mean_size": 12.7}, "LDA against r²SCAN+rVV10": {"on_each_member's_sign": {"agree": 4, "disagree": 0}, "on_each_pair's_order": {"agree": 6, "disagree": 0}, "mean_difference": 0.275, "mean_absolute_difference_as_percent_of_the_mean_size": 14.4, "mean_absolute_difference_in_changes_between_members_as_percent_of_their_mean_size": 20.2}}}, {"quantity": "the wurtzite phase's d33 with its plane clamped, in pm/V", "methods_and_checks": [{"for": ["AlN", "Al0.75Sc0.25N", "Al0.67Sc0.33N"], "about": "DFT, for one domain at 0 K, from structures that the learned potential PET-MAD proposed. Each functional has its own relaxations. Against measurements, the constants d of stress-free cells in r²SCAN+rVV10 had errors of −22 to +28% (9 values) in AlN and its alloys."}, {"for": ["GaN"], "about": "DFT, for one domain at 0 K, from structures that the learned potential PET-MAD proposed. Each functional has its own relaxations. This quantity wasn't checked against measurements in GaN."}], "members": [{"member": "AlN", "r²SCAN+rVV10": 5.36, "r²SCAN": 5.19, "PBEsol": 6.62, "LDA": 6.48}, {"member": "GaN", "r²SCAN+rVV10": 4.29, "r²SCAN": 4.12, "PBEsol": 4.91, "LDA": 4.77}, {"member": "Al0.75Sc0.25N", "r²SCAN+rVV10": 13.62, "r²SCAN": 13.2, "PBEsol": 17.28, "LDA": 17.95}, {"member": "Al0.67Sc0.33N", "r²SCAN+rVV10": 13.78, "r²SCAN": 13.24, "PBEsol": 16.81, "LDA": 16.87}], "agreement": {"margin": 0.05, "all methods": {"on_each_member's_sign": {"agree": 4, "disagree": 0}, "on_each_pair's_order": {"agree": 5, "disagree": 1}}, "r²SCAN against r²SCAN+rVV10": {"on_each_member's_sign": {"agree": 4, "disagree": 0}, "on_each_pair's_order": {"agree": 5, "disagree": 0, "too_close_to_tell": 1}, "mean_difference": -0.325, "mean_absolute_difference_as_percent_of_the_mean_size": 3.5, "mean_absolute_difference_in_changes_between_members_as_percent_of_their_mean_size": 3.7}, "PBEsol against r²SCAN+rVV10": {"on_each_member's_sign": {"agree": 4, "disagree": 0}, "on_each_pair's_order": {"agree": 5, "disagree": 1}, "mean_difference": 2.14, "mean_absolute_difference_as_percent_of_the_mean_size": 23.1, "mean_absolute_difference_in_changes_between_members_as_percent_of_their_mean_size": 29.6}, "LDA against r²SCAN+rVV10": {"on_each_member's_sign": {"agree": 4, "disagree": 0}, "on_each_pair's_order": {"agree": 5, "disagree": 1}, "mean_difference": 2.26, "mean_absolute_difference_as_percent_of_the_mean_size": 24.3, "mean_absolute_difference_in_changes_between_members_as_percent_of_their_mean_size": 36.8}}}, {"quantity": "the wurtzite phase's thickness coupling kt², in %", "methods_and_checks": [{"for": ["AlN", "Al0.75Sc0.25N", "Al0.67Sc0.33N"], "about": "DFT, for one domain at 0 K, from structures that the learned potential PET-MAD proposed. Each functional has its own relaxations. Against measurements, the coupling of stress-free cells in r²SCAN+rVV10 had errors of −4 to +94% (7 values) in AlN and its alloys."}, {"for": ["GaN"], "about": "DFT, for one domain at 0 K, from structures that the learned potential PET-MAD proposed. Each functional has its own relaxations. This quantity wasn't checked against measurements in GaN."}], "members": [{"member": "AlN", "r²SCAN+rVV10": 6.3, "r²SCAN": 5.9, "PBEsol": 8.0, "LDA": 8.2}, {"member": "GaN", "r²SCAN+rVV10": 3.7, "r²SCAN": 3.3, "PBEsol": 4.1, "LDA": 4.3}, {"member": "Al0.75Sc0.25N", "r²SCAN+rVV10": 18.5, "r²SCAN": 17.4, "PBEsol": 22.8, "LDA": 24.8}, {"member": "Al0.67Sc0.33N", "r²SCAN+rVV10": 17.7, "r²SCAN": 16.6, "PBEsol": 21.0, "LDA": 22.0}], "agreement": {"margin": 0.15, "all methods": {"on_each_member's_sign": {"agree": 4, "disagree": 0}, "on_each_pair's_order": {"agree": 6, "disagree": 0}}, "r²SCAN against r²SCAN+rVV10": {"on_each_member's_sign": {"agree": 4, "disagree": 0}, "on_each_pair's_order": {"agree": 6, "disagree": 0}, "mean_difference": -0.75, "mean_absolute_difference_as_percent_of_the_mean_size": 6.5, "mean_absolute_difference_in_changes_between_members_as_percent_of_their_mean_size": 5.0}, "PBEsol against r²SCAN+rVV10": {"on_each_member's_sign": {"agree": 4, "disagree": 0}, "on_each_pair's_order": {"agree": 6, "disagree": 0}, "mean_difference": 2.43, "mean_absolute_difference_as_percent_of_the_mean_size": 21.0, "mean_absolute_difference_in_changes_between_members_as_percent_of_their_mean_size": 23.8}, "LDA against r²SCAN+rVV10": {"on_each_member's_sign": {"agree": 4, "disagree": 0}, "on_each_pair's_order": {"agree": 6, "disagree": 0}, "mean_difference": 3.28, "mean_absolute_difference_as_percent_of_the_mean_size": 28.4, "mean_absolute_difference_in_changes_between_members_as_percent_of_their_mean_size": 34.9}}}, {"quantity": "the wurtzite phase's C33, in GPa", "methods_and_checks": [{"for": ["AlN", "Al0.75Sc0.25N", "Al0.67Sc0.33N"], "about": "DFT, for one domain at 0 K, from structures that the learned potential PET-MAD proposed. Each functional has its own relaxations. Against measurements, the stiffness of stress-free cells in r²SCAN+rVV10 had errors of −16 to +14% (19 values) in AlN and its alloys."}, {"for": ["GaN"], "about": "DFT, for one domain at 0 K, from structures that the learned potential PET-MAD proposed. Each functional has its own relaxations. Against measurements, the stiffness of stress-free cells in r²SCAN+rVV10 had errors of −2 to +5% (5 values) in GaN."}], "members": [{"member": "AlN", "r²SCAN+rVV10": 280.0, "r²SCAN": 279.0, "PBEsol": 254.0, "LDA": 267.0}, {"member": "GaN", "r²SCAN+rVV10": 270.0, "r²SCAN": 267.0, "PBEsol": 251.0, "LDA": 269.0}, {"member": "Al0.75Sc0.25N", "r²SCAN+rVV10": 185.0, "r²SCAN": 185.0, "PBEsol": 161.0, "LDA": 165.0}, {"member": "Al0.67Sc0.33N", "r²SCAN+rVV10": 178.0, "r²SCAN": 180.0, "PBEsol": 159.0, "LDA": 165.0}], "agreement": {"margin": 1.5, "all methods": {"on_each_member's_sign": {"agree": 4, "disagree": 0}, "on_each_pair's_order": {"agree": 4, "disagree": 1, "too_close_to_tell": 1}}, "r²SCAN against r²SCAN+rVV10": {"on_each_member's_sign": {"agree": 4, "disagree": 0}, "on_each_pair's_order": {"agree": 6, "disagree": 0}, "mean_difference": -0.5, "mean_absolute_difference_as_percent_of_the_mean_size": 0.7, "mean_absolute_difference_in_changes_between_members_as_percent_of_their_mean_size": 4.1}, "PBEsol against r²SCAN+rVV10": {"on_each_member's_sign": {"agree": 4, "disagree": 0}, "on_each_pair's_order": {"agree": 6, "disagree": 0}, "mean_difference": -22.0, "mean_absolute_difference_as_percent_of_the_mean_size": 9.6, "mean_absolute_difference_in_changes_between_members_as_percent_of_their_mean_size": 6.6}, "LDA against r²SCAN+rVV10": {"on_each_member's_sign": {"agree": 4, "disagree": 0}, "on_each_pair's_order": {"agree": 4, "disagree": 1, "too_close_to_tell": 1}, "mean_difference": -11.8, "mean_absolute_difference_as_percent_of_the_mean_size": 5.1, "mean_absolute_difference_in_changes_between_members_as_percent_of_their_mean_size": 14.6}}}]}